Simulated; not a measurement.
{"title": "A matched pair for the selective deposition of W: W(CO)₆, with aniline as the inhibitor, on TiN(100) and on Al₂O₃", "precursor": "W(CO)₆ [hexacarbonyltungsten]", "inhibitor": "aniline", "co-reactant": "H₂ [hydrogen]", "series": ["Selective deposition: each precursor, after aniline, on two surfaces. The first is bare TiN(100), and the second is amorphous Al₂O₃ with 7.2 OH per nm²"], "method": "Plane-wave PAW DFT, on periodic slabs. Learned potentials quenched any glass and proposed the poses and paths, and r²SCAN+rVV10 refined the lowest, so it gives the structures, bond lengths and charges. The other functionals' energies are single points on those structures, with hybrids only where the slab has a gap. A lower pose or path may exist, and only a few sorts of first reaction were searched. On a layer those were up to three sorts at what is left of the surface, and one attack on the inhibitor.", "known_errors": "Such calculations failed our test of whether they predict a measured selectivity. A kinetic rule, which we fixed beforehand, turned their energies into a call of growth on one surface, on the other, or with no selectivity. It was right for 22 of 50 published cases (44%), where always saying “no selectivity” is right for 25. Of the 25 selective cases it got 6 and had 3 backwards, and it called 9 of the other 25 selective. Where all the functionals agreed it was right for 19 of 38. On 24 further cases it got 11, as does that same guess. This tests the slabs, the energies and that rule together, and says nothing of any one energy's accuracy. The simpler comparisons of rates that are given here weren't tested themselves, and neither they nor the methods' agreement should be read as a forecast of whether or where a film grows. Each surface is one small, ideal patch, which is taken to stay as it is. A rate is that of the most reactive site that was found, however scarce, so a face with few such sites can seem as reactive as one with many. Steps, grain boundaries, dirt, later reactions, the precursor's decomposition in the gas and the growth of nuclei are left out, so a ratio of first steps' rates isn't a film's selectivity. This method's transition states missed our check against measurements: r²SCAN+rVV10 put 18 of 19, mostly of small molecules on silicon and metals, lower against the gas than experiments do, and was off by 0.38 eV on average (76% of their mean size, or 3.7 decades in a rate at 250 °C), and rev-vdW-DF2 by 0.30 eV (59%). A second check judged r²SCAN+rVV10's mean errors by pass marks that we fixed beforehand. Its measurements are mostly of small molecules, and its desorptions mostly of weakly bound ones, near 200 K. The 55 free-energy barriers to desorption from metals were 22% off, mostly too high, which passes, but is no better than guessing one value for all (rev-vdW-DF2 was 30% off, mostly too low, and misses). Without Au and Ag r²SCAN+rVV10's error is 32%, which would miss. The 31 on bare oxides and graphite were 18% off, which passes (rev-vdW-DF2 was 29% off, and misses). The 20 prefactors of desorption were 1.5 decades off, mostly too high, which only just passes, but is no better than guessing one value for all. The 16 free-energy barriers to a first reaction on metals were 26% off, mostly too low, which misses (rev-vdW-DF2 was 26% off, mostly too low, and misses). The 14 free-energy barriers to a layer's decomposition on metals were 51% off, mostly too high, which misses, and is no better than guessing one value for all (rev-vdW-DF2 was 50% off, and misses). The worst was four times too high, in a perfect layer that left its fragments no free site, and 3 more layers gave no value. The 10 chances that a precursor reacts at a collision were 4.2 decades off, too high in 8, which misses, and is no better than guessing one value for all (rev-vdW-DF2 was 4.0 decades off, too high in 8, and misses). About half of those references are our estimates from the dose that saturates a face, whereas the calculation is for its best site. The 12 chances that H₂ or CH₄ reacts at a collision with a metal were 1.6 decades off, too high in 12, which passes (rev-vdW-DF2 was 1.0 decades off, too high in 10, and passes). The 43 full layers' densities were 27% off, which misses. On metals the outcome was right for 42 of 43 molecules that react on heating, and 18 of 27 that leave whole, which misses. Another 5 of its slowest cases hadn't ended. No rate was checked for a precursor of Mo, Ru or Hf, on a native oxide, or for any precursor on a layer. The Al₂O₃ slab isn't in its lowest form. The values here count from the slab as it was prepared, unless they say otherwise.", "definitions": "Energies are electronic ones, in eV, with no zero-point term. A binding energy, a top and a reaction energy count from the surface and the molecule apart, and are negative where they lie lower. A reaction's top is its highest saddle, or what stands in for one, and its products may lie higher still. Its barrier is that top above the whole molecule's bound state, as it's given. No barrier was searched between that state and the gas or a path's start, so the desorption barrier is taken as the binding's size. A reaction's values are those of the site where its path was followed, and its product may lie lower at another. A table of the fastest reaction's rates takes each method's own fastest at each temperature. But on a layer each reaction's way in from the gas was followed too, and gives the top where it's the harder step. A layer's loss counts from the intact layer, with any co-reactant apart. It's that of one of the better-held molecules, so a weaker one may go sooner, and the last ones later. A method that has no value for it is given r²SCAN+rVV10's in the fates. Those and the uptakes are a freshly dosed layer's, before any co-reactant. A star marks what is bound to the surface, and ·H a molecule or ligand that has taken up a hydrogen.", "rates": {"about": "Rates are by transition-state theory, from each named method's energies on r²SCAN+rVV10's structures, with a value for each temperature. The spread is the range of the methods' logarithms. rev-vdW-DF2 and optB88-vdW are close kin, so their agreement shows little. Gases are ideal, with their translation, rigid rotation, symmetry number and spin. Calculated vibrations are r²SCAN+rVV10's harmonic ones, of the whole molecule and of the surface's light atoms that it engages. A small imaginary one counts as real, and any under 50 cm⁻¹ is raised to that. Estimated vibrations come from a rule of ours, which turns a gas's rigid motions into soft vibrations and is fitted to calculated ones, so their prefactors are only typical ones. On 919 calculated states, most of them outside that fit, it misses the free energy's thermal part by 12% on average (about 13-fold in a rate at 280 °C), and by far more with bulky ligands, so it's shifted to match a like calculated state where there is one. For a bulky precursor that is bonded or reacting on an insulator's layer, that shift instead comes from fits of ours to how tightly its structure is held, made on about 4,000 calculated states. With each face left out in turn, they miss those states' thermal part by 5% on average (about threefold in a rate at 250 °C). They're less sure in the most crowded states, and at a top that is no saddle. On a conductor's layer the same fits are used, and are less sure, since they were made on insulators. They're corrected there by half of their mean miss on the clean face, for that precursor or else for others. Every site is taken to cover 0.2 nm², to match the calculated one, to ignore its neighbours and to trap each molecule that strikes it while it's empty. Desorption follows from that by detailed balance. “At once” marks a constant over kT/h, about 10¹³ s⁻¹, where this theory fails and no spread is given. A reaction's rate is how fast an unreacted site is converted for good, if that were its only reaction. A product can fall back until its by-product leaves, or until a further step uses it up, which is assumed to take a second. Only the time that a site spends unreacted is counted, so a rate can exceed that step's. A layer's group that leaves as a molecule counts as lost only once it's in the gas. An H atom that splits off an arriving molecule on a metal is assumed not to return. The rate includes the wait for a molecule, so it can't exceed the collisions, and methods that all reach that limit may still differ on the barrier. Tunnelling, other conformers and a weakly bound molecule's free gliding are left out, so the spread isn't the whole error. These are single steps on an ideal face, and not rates of growth.", "celsius": [150, 250, 350], "pressures_Pa": {"precursor": 10, "inhibitor": 100, "co-reactant": 100}}, "surfaces": {"TiN(100)": {"is": "bare TiN(100)", "work_function_eV": {"r²SCAN+rVV10": 2.79}}, "Al₂O₃": {"is": "amorphous Al₂O₃ with 7.2 OH per nm²", "note": "This is one patch of 1.1 nm² of one glass, whose sites differ from each other and from other patches'.", "slab's_band_edges_from_the_vacuum_eV": {"r²SCAN+rVV10": {"highest_filled": -6.72, "lowest_empty": -2.14}, "HSE06-D3(BJ)": {"highest_filled": -7.6, "lowest_empty": -1.92}}}}, "precursor_on_the_clean_surfaces": {"TiN(100)": {"cell": "1.16 nm², 104 atoms before the gas, 3×3 k-points and 540 eV", "whole_molecule": {"held_by": "2 bonds between its C and the face's Ti and 4 bonds between its O and the face's Ti", "shortest_distances_Å": {"its C to the face's Ti": 2.12, "its O to the face's Ti": 2.1}, "its_most_stretched_bond": "W–C, by 9%", "bader_charge_of_the_bound_molecule_e": -1.32, "binding_energy_eV": {"r²SCAN+rVV10": -1.7, "rev-vdW-DF2": -1.13, "optB88-vdW": -1.37, "spread": "0.57 eV (34%)"}, "vibrations": "calculated", "desorption": {"log10_prefactor_per_second_at_250_C": 19.4, "log10_rate_constant_per_second": {"r²SCAN+rVV10": [-0.4, 3.4, 6.0], "rev-vdW-DF2": [6.4, 8.9, 10.6], "optB88-vdW": [6.7, 8.7]}}}, "fastest_reaction_by_r²SCAN+rVV10_at_250_C": {"equation": "W(CO)₆ → W(CO)₅* + CO*", "doubts": ["Some of these results are doubtful; see the notes after them."], "sort": "scission of its W–CO bond", "lengths_at_its_top_Å": {"W–C, parting": 2.5}, "bader_charge_of_the_gas's_atoms_at_its_end_e": -1.61, "reaction_energy_eV": {"r²SCAN+rVV10": -2.57, "rev-vdW-DF2": -1.87, "optB88-vdW": -2.18, "spread": "0.70 eV (27%)"}, "vibrations": "calculated", "log10_prefactor_per_second_at_250_C": 13.7, "notes_on_the_results": {"doubts": ["Its reaction energy is that of a lower form of the product, to which no way was calculated."]}}}, "Al₂O₃": {"cell": "1.11 nm², 111 atoms before the gas, 1×1 k-points and 540 eV", "doubts": ["Some of these results are doubtful; see the notes after them."], "whole_molecule": {"held_by": "1 hydrogen bond between its O and the face's H", "shortest_distances_Å": {"its O to the face's H": 2.07}, "bader_charge_of_the_bound_molecule_e": -0.04, "binding_energy_eV": {"r²SCAN+rVV10": -0.81, "rev-vdW-DF2": -0.61, "optB88-vdW": -0.86, "HSE06-D3(BJ)": -0.91, "ωB97M-V": -0.86, "spread": "0.30 eV (37%)"}, "vibrations": "calculated", "desorption": {"log10_prefactor_per_second_at_250_C": 17.3, "log10_rate_constant_per_second": {"r²SCAN+rVV10": [9.0, 10.6, 11.7], "rev-vdW-DF2": [11.4, "at once"], "optB88-vdW": [8.4, 10.1, 11.3], "HSE06-D3(BJ)": [7.8, 9.7, 10.9], "ωB97M-V": [8.4, 10.2, 11.3]}}}, "fastest_reaction_by_r²SCAN+rVV10_at_250_C": {"equation": "W(CO)₆ → W(CO)₅* + CO", "sort": "loss of its CO to the gas", "lengths_at_its_top_Å": {"W–C, parting": 2.64, "W–O, forming": 2.59}, "reaction_energy_with_the_by_product_in_the_gas_eV": {"r²SCAN+rVV10": 0.13, "rev-vdW-DF2": 0.28, "optB88-vdW": 0.06, "HSE06-D3(BJ)": -0.04, "ωB97M-V": 0.02, "spread": "0.32 eV (246%)"}, "desorption_barrier_of_the_by_product_eV": {"r²SCAN+rVV10": 0.25, "rev-vdW-DF2": 0.18, "optB88-vdW": 0.27, "HSE06-D3(BJ)": 0.22, "ωB97M-V": 0.21, "spread": "0.09 eV (36%)"}, "vibrations": "calculated", "log10_prefactor_per_second_at_250_C": 12.9}, "notes_on_the_results": {"doubts": ["One of the face's protons moved to, or well towards, another atom under the bound molecule. The binding includes that, and no barrier to it was searched for."]}}}, "inhibitor_on_the_clean_surfaces": {"TiN(100)": {"cell": "1.16 nm², 104 atoms before the gas, 3×3 k-points and 510 eV", "whole_molecule": {"held_by": "1 bond between its N and the face's Ti", "shortest_distances_Å": {"its N to the face's Ti": 2.37}, "bader_charge_of_the_bound_molecule_e": -0.05, "binding_energy_eV": {"r²SCAN+rVV10": -1.35, "rev-vdW-DF2": -1.16, "optB88-vdW": -1.31, "spread": "0.19 eV (14%)"}, "vibrations": "calculated", "desorption": {"log10_rate_constant_per_second": {"r²SCAN+rVV10": [2.8, 5.7, 7.6], "rev-vdW-DF2": [5.0, 7.5, 9.1], "optB88-vdW": [3.2, 6.0, 7.9], "spread": [2.2, 1.8, 1.5]}}}, "fastest_reaction_by_r²SCAN+rVV10_at_250_C": {"equation": "aniline → NHPh* + H*, by N–H scission, with the H going to the face's N", "doubts": ["Some of these results are doubtful; see the notes after them."], "sort": "scission of its N–H bond at the face's N", "lengths_at_its_top_Å": {"N–H, parting": 1.37, "H–N, forming": 1.25}, "bader_charge_of_the_gas's_atoms_at_its_end_e": -0.31, "reaction_energy_eV": {"r²SCAN+rVV10": -0.71, "rev-vdW-DF2": -0.42, "optB88-vdW": -0.57, "spread": "0.29 eV (41%)"}, "vibrations": "calculated and estimated", "log10_prefactor_per_second_at_250_C": 12.7, "notes_on_the_results": {"doubts": ["By r²SCAN+rVV10 at 250 °C its H could return within a second, so its rate holds only if that H is carried off."]}}, "other_reactions": [{"equation": "aniline → C₆H₆N* + H*, by C–H scission, on the face's metal atoms", "doubts": ["Some of these results are doubtful; see the notes after them."], "r²SCAN+rVV10": {"reaction_energy_eV": -0.55}, "notes_on_the_results": {"doubts": ["Its reaction energy is that of a lower form of the product, to which no way was calculated."]}}, {"equation": "aniline → C₆H₆N* + H*, by C–H scission, with the H going to the face's N", "r²SCAN+rVV10": {"reaction_energy_eV": -0.03}, "notes_on_the_results": {"doubts": ["At 250 °C its product mostly falls back."]}}]}, "Al₂O₃": {"cell": "1.11 nm², 111 atoms before the gas, 1×1 k-points and 540 eV", "whole_molecule": {"held_by": "1 bond between its N and the face's Al", "shortest_distances_Å": {"its N to the face's Al": 2.1}, "its_most_stretched_bond": "N–C, by 3%", "bader_charge_of_the_bound_molecule_e": 0.04, "binding_energy_eV": {"r²SCAN+rVV10": -1.44, "rev-vdW-DF2": -1.32, "optB88-vdW": -1.52, "HSE06-D3(BJ)": -1.51, "ωB97M-V": -1.55, "spread": "0.23 eV (16%)"}, "vibrations": "calculated", "desorption": {"log10_prefactor_per_second_at_250_C": 18.0, "log10_rate_constant_per_second": {"r²SCAN+rVV10": [2.4, 5.4, 7.4], "rev-vdW-DF2": [6.6, 8.4], "optB88-vdW": [1.5, 6.8], "HSE06-D3(BJ)": [1.7, 4.8, 6.9], "ωB97M-V": [6.6]}}}, "fastest_reaction_by_r²SCAN+rVV10_at_250_C": {"equation": "OH* + aniline → NHPh* + H₂O", "sort": "condensation of its N–H with the face's O–H group", "lengths_at_its_top_Å": {"N–H, parting": 1.31, "H–O, forming": 1.21, "Al–N, forming": 1.96}, "reaction_energy_with_the_by_product_in_the_gas_eV": {"r²SCAN+rVV10": 0.28, "rev-vdW-DF2": 0.31, "optB88-vdW": 0.21, "HSE06-D3(BJ)": 0.16, "ωB97M-V": 0.24, "spread": "0.15 eV (54%)"}, "the_same_with_the_product_settled_to_a_lower_form_which_the_rates_do_not_use_eV": {"r²SCAN+rVV10": 0.14, "rev-vdW-DF2": 0.18, "optB88-vdW": 0.05, "HSE06-D3(BJ)": -0.06, "ωB97M-V": 0.05, "spread": "0.24 eV (171%)"}, "desorption_barrier_of_the_by_product_eV": {"r²SCAN+rVV10": 0.61, "rev-vdW-DF2": 0.57, "optB88-vdW": 0.6, "HSE06-D3(BJ)": 0.6, "ωB97M-V": 0.57, "spread": "0.04 eV (7%)"}, "vibrations": "calculated", "log10_prefactor_per_second_at_250_C": 12.6}, "other_reactions": [{"equation": "aniline → NHPh* + H*, by N–H scission", "r²SCAN+rVV10": {"reaction_energy_eV": -0.71}, "notes_on_the_results": {"doubts": ["At 250 °C its product mostly falls back."]}}]}}, "inhibitor_layers": {"TiN(100)": {"form": "a layer of C₆H₆N from aniline, held by N–Ti bonds (aniline → C₆H₆N* + ½ H₂)", "doubts": ["Some of these results are doubtful; see the notes after them."], "molecules_in_the_cell": 8, "height_Å": 6.5, "bonds_to_the_face": {"N–Ti": {"for_each_molecule": 1.0, "mean_Å": 1.97}}, "share_of_the_face_hidden_from_above": 0.92, "widest_opening_from_above_Å": 0.9, "widest_opening_with_one_missing_Å": 2.0, "energy_of_adding_the_first_eV": {"r²SCAN+rVV10": -1.27, "rev-vdW-DF2": -0.99, "optB88-vdW": -1.19, "spread": "0.28 eV (22%)"}, "loss_by_H₂": {"equation": "C₆H₆N* + H₂ → aniline + H*", "note": "In r²SCAN+rVV10 its top is crossed far faster than this, and the rate is set by the escape of what leaves.", "reaction_energy_with_the_by_product_adsorbed_eV": {"r²SCAN+rVV10": -0.02, "rev-vdW-DF2": 0.06, "optB88-vdW": 0.09, "spread": "0.11 eV"}, "reaction_energy_with_the_by_product_in_the_gas_eV": {"r²SCAN+rVV10": 1.66, "optB88-vdW": 1.86}, "vibrations": "calculated", "log10_rate_per_molecule_per_second": {"r²SCAN+rVV10": [-11.3, -7.4, -4.8], "rev-vdW-DF2": [-10.7, -6.9], "optB88-vdW": [-13.8, -9.4, -6.5]}}, "notes_on_the_results": {"doubts": ["The program warned of the cell with 4 molecules (density in vacuum).", "The program warned of the cell with 5 molecules (density in vacuum).", "The program warned of the cell with 6 molecules (density in vacuum).", "The program warned of the cell with 7 molecules (density in vacuum).", "The program warned of the cell with 8 molecules (density in vacuum).", "The program warned of the cell with 9 molecules (density in vacuum).", "The program warned of the layer with a hole (density in vacuum)."]}}, "Al₂O₃": {"form": "a layer of C₆H₆N from aniline, held by N–Al bonds, in place of some of the face's OH (aniline + OH* → C₆H₆N* + H₂O)", "molecules_in_the_cell": 5, "bonds_to_the_face": {"N–Al": {"for_each_molecule": 1.4, "mean_Å": 1.93}}, "hydrogen_bonds": {"the face's O–H to its N": {"for_each_molecule": 0.4, "mean_Å": 2.1}}, "share_of_the_face_hidden_from_above": 0.94, "widest_opening_from_above_Å": 1.5, "widest_opening_with_one_missing_Å": 2.7, "face's_protons_left_in_the_cell": {"O–H": 3}, "energy_of_adding_the_first_eV": {"r²SCAN+rVV10": 0.14, "rev-vdW-DF2": 0.19, "optB88-vdW": 0.05, "HSE06-D3(BJ)": -0.06, "ωB97M-V": 0.06, "spread": "0.25 eV (179%)"}, "loss_by_heat": {"equation": "C₆H₆N* + H* → aniline", "doubts": ["Some of these results are doubtful; see the notes after them."], "note": "In r²SCAN+rVV10 its top is crossed far faster than this, and the rate is set by the escape of what leaves.", "reaction_energy_with_the_by_product_adsorbed_eV": {"r²SCAN+rVV10": -0.53, "rev-vdW-DF2": -0.49, "optB88-vdW": -0.52, "HSE06-D3(BJ)": -0.57, "ωB97M-V": -0.64, "spread": "0.15 eV (28%)"}, "reaction_energy_with_the_by_product_in_the_gas_eV": {"r²SCAN+rVV10": 1.11, "rev-vdW-DF2": 1.03, "optB88-vdW": 1.32, "HSE06-D3(BJ)": 1.11, "ωB97M-V": 1.23, "spread": "0.29 eV (26%)"}, "vibrations": "calculated", "log10_rate_per_molecule_per_second": {"r²SCAN+rVV10": [0.8, 4.2, 6.6], "rev-vdW-DF2": [2.2, 5.4, 7.5], "optB88-vdW": [-1.5, 2.4, 5.0], "HSE06-D3(BJ)": [0.4, 6.3], "ωB97M-V": [-1.8, 2.1, 4.8]}, "notes_on_the_results": {"doubts": ["The layer is crowded, in that its weakest molecule gains 0.3 eV less than a lone one in r²SCAN+rVV10. Any one molecule's loss can relieve that, so a fast loss may only thin the layer."]}}, "loss_by_H₂": {"equation": "C₆H₆N* + H₂ → aniline + H*", "doubts": ["Some of these results are doubtful; see the notes after them."], "reaction_energy_with_the_by_product_in_the_gas_eV": {"r²SCAN+rVV10": 1.55, "rev-vdW-DF2": 1.4, "optB88-vdW": 1.68, "HSE06-D3(BJ)": 1.52, "ωB97M-V": 1.68, "spread": "0.28 eV (18%)"}, "vibrations": "calculated", "log10_rate_per_molecule_per_second": {"r²SCAN+rVV10": [-16.8, -12.8, -10.2], "rev-vdW-DF2": [-16.6, -12.7, -10.0], "optB88-vdW": [-16.9, -12.9, -10.2], "HSE06-D3(BJ)": [-17.0, -13.0, -10.3], "ωB97M-V": [-18.5, -14.3, -11.4], "spread": [1.9, 1.4]}, "notes_on_the_results": {"doubts": ["The layer is crowded, in that its weakest molecule gains 0.3 eV less than a lone one in r²SCAN+rVV10. Any one molecule's loss can relieve that, so a fast loss may only thin the layer."]}}, "notes_on_the_results": {"doubts": ["At 200 °C, with the inhibitor at 100 Pa and what it gives off at 0.1 Pa, this layer's free energy is about 1.2 eV a cell above that of the clean face, by r²SCAN+rVV10 and a lone molecule's thermal terms. So it would fill only with more of the inhibitor, or less of that gas."]}}}, "precursor_on_a_full_layer": {"TiN(100)": {"cell": "1.78 nm², with 264 atoms in the slab and its layer, 2×2 k-points and a cutoff of 540 eV", "whole_molecule": {"held_by": "no bond or hydrogen bond, going by distances", "shortest_distances_Å": {"its C to an inhibitor's H": 2.56}, "bader_charge_of_the_bound_molecule_e": -0.02, "binding_energy_eV": {"r²SCAN+rVV10": -0.32, "rev-vdW-DF2": -0.24, "optB88-vdW": -0.42, "spread": "0.18 eV (56%)"}, "vibrations": "estimated", "desorption": {"log10_rate_constant_per_second": {"r²SCAN+rVV10": ["at once", "at once", "at once"], "rev-vdW-DF2": ["at once", "at once", "at once"], "optB88-vdW": [12.8, "at once", "at once"]}}}, "fastest_reaction_by_r²SCAN+rVV10_at_250_C": {"equation": "W(CO)₆ → W(CO)₅* + CO*", "doubts": ["Some of these results are doubtful; see the notes after them."], "sort": "scission of its W–CO bond", "lengths_at_its_top_Å": {"W–C, parting": 3.17}, "reaction_energy_eV": {"r²SCAN+rVV10": 0.93, "rev-vdW-DF2": 1.15, "optB88-vdW": 0.8, "spread": "0.35 eV (38%)"}, "vibrations": "estimated", "log10_prefactor_per_second_at_250_C": 11.4, "notes_on_the_results": {"doubts": ["By r²SCAN+rVV10 at 250 °C its product mostly falls back, so its rate rests on the assumed further step, and would be higher if that is quicker.", "Its saddle wasn't followed down to the reactants and the products."]}}}, "Al₂O₃": {"note": "These take the layer as given, though r²SCAN+rVV10 doesn't show it to stay at 150 or 250 or 350 °C.", "cell": "1.11 nm², with 166 atoms in the slab and its layer, 1×1 k-points and a cutoff of 540 eV", "whole_molecule": {"held_by": "no bond or hydrogen bond, going by distances", "shortest_distances_Å": {"its O to an inhibitor's H": 2.58}, "bader_charge_of_the_bound_molecule_e": -0.02, "binding_energy_eV": {"r²SCAN+rVV10": -0.35, "rev-vdW-DF2": -0.3, "optB88-vdW": -0.48, "HSE06-D3(BJ)": -0.43, "ωB97M-V": -0.4, "spread": "0.18 eV (51%)"}, "vibrations": "estimated", "desorption": {"log10_rate_constant_per_second": {"r²SCAN+rVV10": ["at once", "at once", "at once"], "rev-vdW-DF2": ["at once", "at once", "at once"], "optB88-vdW": [12.2, "at once", "at once"], "HSE06-D3(BJ)": [12.7, "at once", "at once"], "ωB97M-V": ["at once", "at once", "at once"]}}}}}, "precursor_on_a_layer_with_one_molecule_missing": {"Al₂O₃": {"note": "These take the layer as given, though r²SCAN+rVV10 doesn't show it to stay at 150 or 250 or 350 °C.", "cell": "1.11 nm², with 155 atoms in the slab and its layer, 1×1 k-points and a cutoff of 540 eV", "whole_molecule": {"held_by": "no bond or hydrogen bond, going by distances", "shortest_distances_Å": {"its O to an inhibitor's H": 2.45}, "height_of_its_W_above_the_undisturbed_layer's_highest_heavy_atom_Å": 2.5, "bader_charge_of_the_bound_molecule_e": -0.03, "binding_energy_eV": {"r²SCAN+rVV10": -0.48, "rev-vdW-DF2": -0.42, "optB88-vdW": -0.63, "HSE06-D3(BJ)": -0.6, "spread": "0.21 eV (44%)"}, "vibrations": "estimated", "desorption": {"log10_prefactor_per_second_at_250_C": 16.5, "log10_rate_constant_per_second": {"r²SCAN+rVV10": [12.1, 13.0, "at once"], "rev-vdW-DF2": [12.9, "at once", "at once"], "optB88-vdW": [10.4, 11.6, 12.4], "HSE06-D3(BJ)": [10.7, 11.9, 12.6], "spread": [2.5, null, null]}}}, "fastest_reaction_by_r²SCAN+rVV10_at_250_C": {"equation": "[C₆H₆N]* + W(CO)₆ → [C₆H₆N]W(CO)₅* + CO, where the inhibitor's group is in square brackets", "doubts": ["Its by-product was started where a simple model of dispersion holds it well, so it may bind more strongly elsewhere on the surface."], "sort": "an attack at a lone pair of the inhibitor's N", "lengths_at_its_top_Å": {"W–C, parting": 2.74, "W–N, forming": 2.86}, "reaction_energy_with_the_by_product_in_the_gas_eV": {"r²SCAN+rVV10": 0.58, "rev-vdW-DF2": 0.84, "optB88-vdW": 0.48, "HSE06-D3(BJ)": 0.54, "spread": "0.36 eV (62%)"}, "desorption_barrier_of_the_by_product_eV": {"r²SCAN+rVV10": 0.15, "rev-vdW-DF2": 0.12, "optB88-vdW": 0.19, "HSE06-D3(BJ)": 0.14, "spread": "0.07 eV (47%)"}, "vibrations": "estimated", "log10_prefactor_per_second_at_250_C": 10.9}}}, "run_times": {"about": "Measured hours of all the calculations that this pair draws on, most of which other records share. A card is a GPU.", "programs": ["dft", "dft", "PET-MAD-S 1.6.0", "simple-dftd3 1.7"], "r²SCAN+rVV10": {"core_hours": 1536.96}, "rev-vdW-DF2": {"core_hours": 162.62}, "optB88-vdW": {"core_hours": 175.57}, "HSE06-D3(BJ)": {"core_hours": 19.87, "card_hours": 0.12}, "ωB97M-V": {"core_hours": 65.16, "card_hours": 0.18}, "searches, and other runs": {"core_hours": 794.11, "card_hours": 0.28}}}